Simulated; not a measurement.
{"film": "amorphous InGaZnO₄", "defect": "none", "method": "Plane-wave PAW DFT in VASP 6.6.1, with the potentials In_d, Ga_d_GW, Zn, O and H, at 450 eV, in a periodic amorphous cell of about 72 metal atoms, made self-consistent at the one k-point (¼, ¼, ¼). Each run begins with a rough one in PBEsol, which in a charged cell gives a BRMIX warning, as it starts from neutral atoms. Every run is a single point at a structure that r²SCAN relaxed in our DFT code, in a cell that a learned potential had quenched. r²SCAN and LAK are meta-GGAs, and HSE06 is a screened hybrid. A shift is a core electron's binding energy, as XPS sees it, less its element's mean in the perfect cell. An initial-state shift has no hole, and is that of the depth of r²SCAN's 1s level, for the metals too. A shift with the hole comes from the cost in total energy of taking an electron from one atom's O 1s, In 3d, Ga 2p or Zn 2p shell and out of the cell, while the valence electrons relax, without spin, and the atoms and the other core electrons are held. That cost less the 1s level's depth is set against its mean over eight O, or two atoms of that metal, drawn at random from the perfect cell, and the difference is added to the initial-state shift. So a cell's drawn atoms of one element have the same mean shift in every method, and the methods' agreement on the metals is partly by construction. The crystals were relaxed in r²SCAN in VASP, and then run likewise. In, Ga and Zn count as bonded to O within 2.65, 2.35 and 2.5 Å, and to H within 2.45, 2.2 and 2.25, and H to O within 1.3.", "film's_making": "The film is modelled by 8 cubic, periodic and stoichiometric cells of 168 atoms, with no surface and no hydrogen of their own. A learned potential cooled each from a melt, at 10 K/ps from 1,900 to 700 K, at no pressure. r²SCAN relaxed the cells to zero pressure, though a cube keeps a shear stress of about 1 GPa, and aged them: it put a vacancy (neutral, and +2) or a proton at each O, or a hydride beside each metal atom, relaxed, undid that and relaxed again, and kept any form that was over 0.04 eV lower with no O–O or metal–metal bond. A wider search can still find lower ones. A sputtered or ALD film isn't made so, and its structure may differ.", "known_errors": "An initial-state shift can have the wrong sign beside a defect: in our first 450 or so defects, r²SCAN's hole added 0.4 to 1.0 eV at a hydroxyl, and took 0.3 to 1.0 eV from a metal with trapped electrons, 0.2 ± 0.1 from a hydride's metal and 0.1 ± 0.2 from an O beside a vacancy. Beside a charged defect that was alone, with no free carriers, the shifts would be roughly 0.2 eV higher for each positive charge and lower for each negative one, which can be 100% of them, and that isn't added. The few drawn atoms leave the zero of the shifts with a hole unsure by about 0.04 eV, or 8% of a shift of 0.5 eV. In five defects' cells, a cutoff of 600 eV or four k-points moved r²SCAN's shifts by at most 0.01 eV, or 2% of their mean size. Between gases, such shifts were within about 5% of those of PySCF with all electrons, though each metal had only two or three gases. No larger cell was tried, and no second code has repeated a film.", "lab_check": "Against hydroxyls' measured O 1s shifts in eight crystalline hydroxides and oxyhydroxides, r²SCAN's were 14% (0.16 eV) off on average, mostly too small, which passes our bar of 25%. LAK's and HSE06's were 12% off. In amorphous InGaZnO₄, ZnGa₂O₄ and ZnAl₂O₄, seven separations of O 1s from a metal's line, less the same in that metal's own oxide, were 92% (0.23 eV) off in r²SCAN, which misses that bar, though the sources themselves scatter by 0.1 to 0.3 eV. The shifts of metal–metal bonds in GaSe and InSe had the right sign and were 33% too small, but are too few for a test. No shift at a vacancy or a hydride was checked.", "series": "XPS shifts: perfect cells of amorphous InGaZnO₄", "cell": {"name": "cell 6", "atoms": "In24 Ga24 Zn24 O96", "side_Å": 12.75, "film's_density_g/cm³": 5.84}, "atoms": [{"line": "In 3d of atom 0", "neighbours": "O at 2.12, 2.13, 2.16, 2.21, 2.33 and 2.52 Å; nearest metal Zn at 3.05 Å", "initial-state_shift_in_r²SCAN_eV": 0.36, "shift_with_the_hole_eV": {"r²SCAN": 0.33, "LAK": 0.35, "HSE06": 0.33}}, {"line": "In 3d of atom 5", "neighbours": "O at 2.04, 2.07, 2.12, 2.20 and 2.33 Å; nearest metal Zn at 3.24 Å", "initial-state_shift_in_r²SCAN_eV": -0.34, "shift_with_the_hole_eV": {"r²SCAN": -0.3, "LAK": -0.32, "HSE06": -0.31}}, {"line": "Ga 2p of atom 28", "neighbours": "O at 1.92, 1.95, 1.98, 2.07, 2.09 and 2.22 Å; nearest metal Zn at 2.97 Å", "initial-state_shift_in_r²SCAN_eV": 0.15, "shift_with_the_hole_eV": {"r²SCAN": 0.11, "LAK": 0.15, "HSE06": 0.11}}, {"line": "Ga 2p of atom 30", "neighbours": "O at 1.82, 1.85, 1.85 and 1.88 Å; nearest metal Zn at 2.82 Å", "initial-state_shift_in_r²SCAN_eV": 0.16, "shift_with_the_hole_eV": {"r²SCAN": 0.21, "LAK": 0.17, "HSE06": 0.21}}, {"line": "Zn 2p of atom 49", "neighbours": "O at 1.90, 1.97, 1.97 and 2.02 Å; nearest metal Ga at 2.97 Å", "initial-state_shift_in_r²SCAN_eV": -0.49, "shift_with_the_hole_eV": {"r²SCAN": -0.52, "LAK": -0.55, "HSE06": -0.53}}, {"line": "Zn 2p of atom 54", "neighbours": "O at 1.89, 2.00, 2.01 and 2.14 Å; nearest metal Zn at 3.10 Å", "initial-state_shift_in_r²SCAN_eV": -0.32, "shift_with_the_hole_eV": {"r²SCAN": -0.29, "LAK": -0.26, "HSE06": -0.28}}, {"line": "O 1s of atom 74", "neighbours_(and_how_many_O_each_metal_has)": "Ga at 1.89 Å (4 O), Zn at 1.96 Å (4 O), Zn at 1.99 Å (4 O), Zn at 2.00 Å (4 O)", "initial-state_shift_in_r²SCAN_eV": 0.78, "shift_with_the_hole_eV": {"r²SCAN": 0.87, "LAK": 0.86, "HSE06": 0.88}}, {"line": "O 1s of atom 99", "neighbours_(and_how_many_O_each_metal_has)": "Ga at 1.94 Å (5 O), In at 2.28 Å (6 O), In at 2.33 Å (5 O), Zn at 2.34 Å (5 O), In at 2.43 Å (6 O)", "initial-state_shift_in_r²SCAN_eV": 0.09, "shift_with_the_hole_eV": {"r²SCAN": -0.15, "LAK": -0.15, "HSE06": -0.15}}, {"line": "O 1s of atom 109", "neighbours_(and_how_many_O_each_metal_has)": "Ga at 1.81 Å (4 O), Ga at 1.94 Å (5 O), In at 2.07 Å (5 O)", "initial-state_shift_in_r²SCAN_eV": 0.12, "shift_with_the_hole_eV": {"r²SCAN": 0.32, "LAK": 0.33, "HSE06": 0.34}}, {"line": "O 1s of atom 115", "neighbours_(and_how_many_O_each_metal_has)": "Ga at 1.85 Å (4 O), Zn at 2.05 Å (5 O), In at 2.17 Å (5 O), In at 2.42 Å (5 O)", "initial-state_shift_in_r²SCAN_eV": 0.2, "shift_with_the_hole_eV": {"r²SCAN": 0.15, "LAK": 0.16, "HSE06": 0.16}}, {"line": "O 1s of atom 120", "neighbours_(and_how_many_O_each_metal_has)": "Zn at 1.91 Å (4 O), Zn at 1.96 Å (5 O), Zn at 1.99 Å (5 O), Zn at 2.07 Å (4 O)", "initial-state_shift_in_r²SCAN_eV": 0.11, "shift_with_the_hole_eV": {"r²SCAN": 0.05, "LAK": 0.03, "HSE06": 0.02}}, {"line": "O 1s of atom 126", "neighbours_(and_how_many_O_each_metal_has)": "Ga at 1.81 Å (4 O), Zn at 1.97 Å (4 O), In at 2.08 Å (6 O)", "initial-state_shift_in_r²SCAN_eV": -0.2, "shift_with_the_hole_eV": {"r²SCAN": -0.14, "LAK": -0.14, "HSE06": -0.15}}, {"line": "O 1s of atom 131", "neighbours_(and_how_many_O_each_metal_has)": "Ga at 1.86 Å (5 O), Zn at 1.97 Å (4 O), Zn at 2.14 Å (5 O), In at 2.20 Å (5 O)", "initial-state_shift_in_r²SCAN_eV": 0.01, "shift_with_the_hole_eV": {"r²SCAN": 0.04, "LAK": 0.05, "HSE06": 0.03}}, {"line": "O 1s of atom 138", "neighbours_(and_how_many_O_each_metal_has)": "Ga at 1.88 Å (4 O), Zn at 2.04 Å (4 O), Zn at 2.04 Å (5 O), In at 2.14 Å (5 O)", "initial-state_shift_in_r²SCAN_eV": 0.71, "shift_with_the_hole_eV": {"r²SCAN": 0.68, "LAK": 0.69, "HSE06": 0.7}}], "initial-state_shifts_of_all_its_atoms_in_r²SCAN_eV": {"In": {"atoms": 24, "standard_deviation": 0.35, "least": -0.65, "most": 0.82, "mean_by_neighbours,_where_three_or_more_have_them": {"the 7 with 5 O": 0.22, "the 16 with 6 O": -0.13}}, "Ga": {"atoms": 24, "standard_deviation": 0.2, "least": -0.54, "most": 0.32, "mean_by_neighbours,_where_three_or_more_have_them": {"the 10 with 4 O": -0.02, "the 12 with 5 O": 0.0}}, "Zn": {"atoms": 24, "standard_deviation": 0.3, "least": -0.49, "most": 0.49, "mean_by_neighbours,_where_three_or_more_have_them": {"the 14 with 4 O": 0.1, "the 10 with 5 O": -0.15}}, "O": {"atoms": 96, "standard_deviation": 0.36, "least": -1.06, "most": 0.78, "mean_by_neighbours,_where_three_or_more_have_them": {"the 4 with Ga2Zn": -0.11, "the 5 with Ga2Zn2": 0.0, "the 3 with GaZn2": -0.29, "the 3 with GaZn3": 0.53, "the 6 with In2Ga": -0.3, "the 5 with In2Ga2": -0.01, "the 14 with In2GaZn": 0.09, "the 4 with In2Zn": -0.36, "the 3 with In3": -0.24, "the 5 with In3Ga": 0.05, "the 3 with In3Zn": 0.03, "the 7 with InGa2": -0.13, "the 7 with InGa2Zn": 0.46, "the 7 with InGaZn": -0.28, "the 11 with InGaZn2": 0.06}}}, "mean_binding_energy_of_O_1s_less_a_metal_line's,_less_the_same_in_its_crystalline_oxide_eV": {"In 3d, against In₂O₃": {"r²SCAN": 0.17, "LAK": 0.16, "HSE06": 0.14}, "Ga 2p, against β-Ga₂O₃": {"r²SCAN": -0.24, "LAK": -0.25, "HSE06": -0.24}, "Zn 2p, against ZnO": {"r²SCAN": -0.4, "LAK": -0.39, "HSE06": -0.34}}, "mean_seconds_for_one_hole_on_16_vCPUs,_with_the_last_two_starting_from_r²SCAN's_orbitals": {"the start in PBEsol": 272, "r²SCAN": 494, "LAK": 507, "HSE06": 3010}, "run_times": ["r²SCAN ground state, with core levels and field gradients, in VASP (168 atoms): 497 s on 16 vCPUs (Intel Xeon).", "single points with a core hole in r²SCAN, then LAK, then HSE06, in VASP, 14 runs (168 atoms): 2,924 to 5,380 s each on 16 vCPUs (AMD EPYC, Intel Xeon).", "LAK ground state, with core levels and field gradients, in VASP (168 atoms): 847 s on 16 vCPUs (AMD EPYC).", "HSE06 ground state, with core levels and field gradients, in VASP (168 atoms): 3,428 s on 16 vCPUs (AMD EPYC)."]}